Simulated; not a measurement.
{"formula": "La2TeO6", "space_group": "P2_1/c", "property": "spin–orbit splittings at the band edges", "method": {"name": "r²SCAN with spin–orbit coupling", "program": "dft", "known_error": "In our tests on 11 semiconductors with no atom heavier than tellurium, r²SCAN's split-off energies were typically 5% under the measured ones (in Carrier and Wei, arXiv:cond-mat/0403409), while its gaps are usually too narrow, and its spin splittings have had only one test against measurement (Sakano et al., arXiv:1205.3005)."}, "notes": ["The bands, and so the gap, were made self-consistent with spin–orbit coupling, with no atom moved.", "The crystal has an inversion, which with time reversal keeps every level twofold, so no band's spins are split.", "Coordinates of k are in the reciprocal axes of the conventional cell.", "The remaining notes are on the crystal's structure and ground state.", "The gap in r²SCAN is typically 20 to 30% too narrow, by our tests."], "values": {"r²SCAN_gap_without_the_coupling_eV": 4.23, "r²SCAN_gap_with_the_coupling_eV": 4.24, "valence_top_at": "near k = (0.25, 0.5, −0.02)", "conduction_bottom_at": "Γ", "valence_spin_splitting_meV": 0, "valence_spin_splitting_coefficient_α_eV_Å": 0, "conduction_spin_splitting_meV": 0, "conduction_spin_splitting_coefficient_α_eV_Å": 0}, "measured": ["Measured on La2TeO6 (P212121): optical gap 4.3 eV (roughly, at an unstated temperature, from a diffuse-reflectance Tauc plot, on a powder)."], "structure": {"cell": {"a": 5.629, "b": 6.231, "c": 9.324, "beta": 122.06}, "sites": [["La", "4e", 0.2821, 0.077, 0.7488], ["Te", "2a", 0, 0, 0], ["O", "4e", 0.0958, 0.0602, 0.226], ["O", "4e", 0.2126, 0.7349, 0.0744], ["O", "4e", 0.332, 0.152, 0.0465]], "relaxed_in": "r²SCAN", "starting_structure": "a calculated one from the Alexandria database"}, "ground_state": {"method": "r²SCAN", "program": "dft", "energy_above_hull_meV_per_atom": 41, "magnetic_order": "none"}, "notes_on_the_results": {"notes": ["Without the coupling, neither edge is a threefold level that lies clear of the other bands, so no split-off energy is given.", "The remaining notes are on the crystal's structure and ground state.", "The crystal lies 41 meV per atom above another structure of this formula, one from the Materials Project in space group P2_12_12_1."]}, "run_times": {"this_property": ["r²SCAN+SOC single point with band energies (18 atoms, 36 k-points, with a search for the band edges over many further k-points): 19 s on 16 vCPUs (Intel Xeon)."]}}